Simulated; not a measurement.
{"step": "Ir(Cp)* + H* → Ir* + CpH*", "abbreviations": {"CpH": "cyclopentadiene, C5H6", "Cp": "cyclopentadienyl, C5H5"}, "face": "Ir(111)", "about": "Part of a network of reactions for the thermal atomic layer deposition of Ir on itself. The slab was cut from the crystal at rev-vdW-DF2's lattice (a = 3.859 Å), and is 11.1 Å thick, with its lowest 67% of atoms held. In rev-vdW-DF2's tests of this slab with Cl, CO and an adatom, a finer k-mesh than the energies' moved an energy of adsorption by up to 0.02 eV (1.0%), a wider cell (where the site was the same) by 0.05 eV (2.3%), and more held layers by 0.06 eV (2.9%), where the percentages are of those energies' mean size.", "method": "Plane-wave PAW DFT in our DFT code. rev-vdW-DF2 made the structures and vibrations, from starts that learned potentials proposed, and r²SCAN+rVV10, optB88-vdW and RPBE are single points on those structures. optB88-vdW is close kin to rev-vdW-DF2, so their agreement shows little, and RPBE has no dispersion, so it binds large fragments too weakly. A star marks what is adsorbed. Each fragment is alone in its cell on a clean face, where a film that grows is crowded and rough. Energies are electronic, with no zero-point energy unless they say so. The slab is Ir96, with its lowest 64 atoms held, in a cell of 1.03 nm² by 30 Å, with a dipole correction. Its k-mesh is 2×2 shifted for structures and 3×3 shifted for energies, which are extrapolated from a Gaussian smearing of 0.2 eV. Each energy had a search for lower electronic states. rev-vdW-DF2's also tested for a magnet, and the other methods have spin only where it found one. Wavenumbers are with the slab held still, so by the reduced mass the stretch of a bond to one of its atoms is too low, by up to about half where that atom is much the lighter. Reactants and products are each at their lowest found, and apart, from runs that aren't among those timed here. Atoms count as bonded within 1.22 times the sum of their covalent radii plus 0.1 Å, and hollows of different stacking aren't told apart.", "search": "The learned potential PET-MAD began 32 scans, and refined the lowest, which it also tried at 24 other places. Another learned potential climbed from 32 copies of the lowest tops. DFT tried 3 of the lowest paths, and a lower one may exist. Moves between sites and conformers are taken to be faster than the step. One calculator jumped between all these structures, which is the likely cause of any warning on its trajectory's energy.", "known_errors": ["Against 15 barriers of small molecules on Ru, Rh, Ir and NiAl, derived from measurements (three are those of functionals that match molecular beams, one of them RPBE), the mean absolute error was 0.41 eV (46% of the mean size) in rev-vdW-DF2, 0.50 (55%) in r²SCAN+rVV10, 0.35 (39%) in optB88-vdW and 0.16 (18%) in RPBE. On average rev-vdW-DF2 put the 7 from the gas 0.56 eV (77%) too low, the 5 splittings on the surface 0.29 eV (31%) too low and the 3 recombinations 0.28 eV (22%) too high. In rev-vdW-DF2, 29 differences between them of over 0.2 eV (0.87 on average) were 58% off, and 86% had the right sign. So rev-vdW-DF2 missed our pass mark (0.2 eV and 25%, with differences under 50% off and 85% right in sign). RPBE met it. Trends between faces are barely tested. No measured case had a halogen, a precursor or a large ligand, or was on Mo or a silicide.", "In all 26 whole reactions that were checked against tabulated enthalpies (of metal halides, carbonyls and RuO₄), all four methods put the way from the gaseous precursor to the film too far uphill, by a mean 1.6 to 1.9 eV a molecule (47% to 57% of the mean size). Their spread doesn't show this error, and how it's shared among the steps is unknown.", "A random 162 steps were searched again on PET-MAD alone, about three times as hard and from another seed. In rev-vdW-DF2 its top was over 0.1 eV lower (about 14% of a typical barrier) in 24, and that much higher in 11. Only 10 of the lower ones were converged saddles that lead to the products, and those were at most 0.5 eV lower.", "As a test of the program alone, VASP made r²SCAN+rVV10 single points on the same structures for 1099 steps of smaller fragments without spin. Its barriers differed from our DFT code's by a mean 0.004 eV (0.6% of their mean size), and by at most 0.03."], "outcome": "The top is a saddle that was converged on DFT's forces, with a negative curvature along its mode. DFT relaxations from its two sides gave the structures before and after it. Those could stop at 0.05 eV/Å, so either may be a shelf and no true minimum. It's the highest point of a path of several stages, not all of which DFT followed.", "reaction_energy_eV": {"rev-vdW-DF2": 0.94, "r²SCAN+rVV10": 1.04, "optB88-vdW": 0.94, "RPBE": 1.53, "range": "0.59 eV, 53% of their mean size (0.10 eV without RPBE)", "signs": "agree"}, "in_rev-vdW-DF2": {"apart": {"Ir(Cp)*": "Ir to 3 Ir", "H*": "H to 1 Ir", "Ir*": "Ir to 3 Ir", "CpH*": "C to 1 Ir (×4)"}, "along_the_path": {"before": {"eV_against_the_top_on_the_structures_mesh": -1.31, "parting_Ir1–C10_Å": 2.02, "forming_C8–H12_Å": 1.1, "bonded": "Ir to 3 Ir; C to 1 Ir (×3)"}, "top": {"eV_against_the_top_on_the_structures_mesh": 0.0, "parting_Ir1–C10_Å": 3.33, "forming_C8–H12_Å": 1.13, "bonded": "Ir to 3 Ir; C to 1 Ir (×2)"}, "after": {"eV_against_the_top_on_the_structures_mesh": -1.08, "parting_Ir1–C10_Å": 3.84, "forming_C8–H12_Å": 1.12, "bonded": "Ir to 3 Ir; C to 1 Ir (×4)"}}, "at_the_top": {"bonds_to_the_slab_Å": {"Ir1–Ir(s)": [2.46, 2.46, 2.5], "C4–Ir(s)": [2.24], "C6–Ir(s)": [2.21]}, "own_bonds_Å": {"C2–C4": 1.48, "C4–C6": 1.44, "C6–C8": 1.52, "C2–C10": 1.35, "C8–C10": 1.5}, "bader_charge_e": -0.07, "bader_charges_e": {"Ir1": -0.09, "C2": -0.04, "C4": -0.09, "C6": -0.08, "C8": 0.01, "C10": -0.05}, "work_function_eV": {"clean": 5.75, "with_it": 4.49}, "d_band_centre_of_the_bonded_atoms_when_clean_eV": -2.13, "largest_move_of_a_slab_atom_Å": 0.29, "wavenumbers_cm-1": "50i 53 75 84 99 145 160 243 279 376 540 686 736 782 834 865 875 904 921 951 1007 1053 1082 1093 1220 1240 1308 1331 1344 1529 2591 2912 3030 3074 3092 3118"}}, "run_times": ["a search for a fragment's poses with the learned potential PET-MAD (107 atoms): 522 s on 16 vCPUs (AMD EPYC).", "a search for a step's saddles with the learned potential PET-MAD (108 atoms): 3,194 s on 16 vCPUs (AMD EPYC).", "rev-vdW-DF2 search for a saddle and its ends in our DFT code, with the learned potential PET-MAD choosing the steps (108 atoms): 2,704 s on 16 vCPUs (AMD EPYC).", "rev-vdW-DF2 relaxation of a slab in our DFT code (96 atoms): 58 s on 16 vCPUs (AMD EPYC).", "rev-vdW-DF2 single point on a slab in our DFT code, with a search for lower electronic states, 3 runs (96 to 108 atoms): 37 to 867 s each on 16 vCPUs (AMD EPYC).", "r²SCAN+rVV10 single point on a slab in our DFT code, with a search for lower electronic states, 2 runs (96 to 108 atoms): 276 to 555 s each on 16 vCPUs (AMD EPYC, Intel Xeon).", "optB88-vdW single point on a slab in our DFT code, with a search for lower electronic states, 2 runs (96 to 108 atoms): 70 to 132 s each on 16 vCPUs (AMD EPYC).", "RPBE single point on a slab in our DFT code, with a search for lower electronic states, 2 runs (96 to 108 atoms): 52 to 104 s each on 16 vCPUs (AMD EPYC).", "searches for saddles and their ends with a learned potential, and not DFT (108 atoms): 32 s on one shared H100.", "rev-vdW-DF2 force constants of an adsorbate by finite differences in our DFT code, 2 runs (108 atoms): 1,206 to 1,527 s each on 16 vCPUs (AMD EPYC)."]}